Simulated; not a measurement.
{"formula": "Rb2KNpCl6", "space_group": "P2_1/c", "property": "effective masses", "method": {"name": "r²SCAN+rVV10 without spin–orbit coupling or phonons, as the bare bands' conductivity masses, averaged over each edge's carriers at 300 K", "program": "The DFT code and BoltzTraP2 26.3.1"}, "notes": ["A carrier's mass is the harmonic mean over directions.", "The distance to the next band is the least at one k-point, among the states within 0.1 eV of the edge.", "A density-of-states mass is that of one band with both spins which would hold as many carriers.", "The moments are held in their order, which a real crystal may have lost at 300 K. Another order, even of nearly the same energy, can halve or double a heavy mass.", "Values are capped at 50 mₑ. A heavier mass is only rough, and the interpolation's noise can make it far too light.", "In reality an actinide's 5f bands are much changed by spin–orbit coupling and by correlation, which are left out, so the figures for any edge that is made of them are only a rough guide.", "Coordinates of k are in the reciprocal axes of the conventional cell.", "The remaining notes are on the crystal's structure and ground state.", "A partly filled 5f shell has several states in r²SCAN, and a calculation can end in one that is up to 0.1 eV per atom above the lowest, with another gap and another ranking of the magnetic orders.", "The ground state's moments on neptunium are the spins alone, without the orbital moments that spin–orbit coupling brings. The real moments on neptunium, and their order, may be quite different, or they may vanish.", "r²SCAN puts the filled 5f levels of neptunium too high and the empty ones too low, so the real gap may be much wider than r²SCAN's, as it was by 1.5 to 2 eV in our tests of three dioxides.", "With spin–orbit coupling a gap in r²SCAN+rVV10 is usually too narrow, so it needn't be nearer the real one than the gap without.", "r²SCAN+rVV10 can choose the wrong magnetic order, or give one to a crystal that really has none."], "caution": "Some of these results are doubtful; see the notes after them.", "values": {"electron_mass_mₑ": "over 50", "electron_masses_by_direction_mₑ": {"at 23° from the normal to the ab plane": "over 50", "along b": "over 50", "at 13° from [10−1]": "over 50"}, "electron_density_of_states_mass_mₑ": 18, "effective_density_of_conduction_states_at_300_K_per_cm3": 1.9e+21, "conduction_bottom_at": "zone-boundary point k = (0.5, 0, −1)", "distance_to_the_next_conduction_band_of_its_spin_eV": 0.0, "distance_to_the_conduction_bottom_of_the_other_spin_eV": 0.77, "hole_mass_mₑ": "over 50", "hole_masses_by_direction_mₑ": {"along b": "over 50", "at 4° from a": "over 50", "at 4° from the normal to the ab plane": "over 50"}, "hole_density_of_states_mass_mₑ": 17, "effective_density_of_valence_states_at_300_K_per_cm3": 1.7e+21, "valence_top_at": "Γ", "distance_to_the_next_valence_band_of_its_spin_eV": 0.0, "distance_to_the_valence_top_of_the_other_spin_eV": "over 3"}, "structure": {"cell": {"a": 7.457, "b": 8.147, "c": 13.291, "beta": 125.34}, "sites": [["Rb", "4e", 0.2806, 0.0799, 0.7502], ["K", "2a", 0, 0, 0], ["Np", "2d", 0.5, 0, 0.5], ["Cl", "4e", 0.1439, 0.0452, 0.2622], ["Cl", "4e", 0.2568, 0.6804, 0.0552], ["Cl", "4e", 0.39, 0.2122, 0.0599]], "relaxed_in": "r²SCAN+rVV10", "starting_structure": "a calculated one from the Alexandria database"}, "ground_state": {"method": "r²SCAN+rVV10", "program": "dft", "energy_above_hull_meV_per_atom": 36, "magnetic_order": "ferromagnetic", "kind_of_order_is_decided_in_this_method": false}, "notes_on_the_results": {"notes": ["Electrons, whose edge lies at the zone-boundary point k = (0.5, 0, −1): 360 mₑ at 23° from the normal to the ab plane, 510 along b and 900 at 13° from [10−1], with a harmonic mean of 520. Their density-of-states mass, that of one band with both spins which would hold as many carriers as all their valleys do, is 17.6 mₑ. At the edge's own wavevector, the next band of its spin lies 0.02 eV higher. Among the states within 0.1 eV of the edge, that vertical distance falls to zero. The other spin's edge lies about 0.77 eV higher.", "The valence band comes within 0.02 eV of its top at the zone-boundary point k = (0.5, 0, −1) too.", "Holes, whose edge lies at Γ: 76 mₑ along b, 550 at 4° from a and 1300 at 4° from the normal to the ab plane, with a harmonic mean of 190. Their band comes within 0.02 eV of that edge at the zone-boundary point k = (0.5, 0, −1), where the gap counts as direct. Their density-of-states mass, that of one band with both spins which would hold as many carriers as all their valleys do, is 16.8 mₑ. Two bands of one spin meet at the edge, to within 5 meV. The other spin's edge lies about 3.08 eV lower.", "The gap of these bands, 1.90 eV, is well under HSE06's, 3.82, so their edges may be other states than the real ones, or have other shapes.", "The interpolation failed our checks on a uniform k-mesh of 90 points, so these masses are from one of 240, with any finer points near the band edges.", "A check of the slopes at some points suggests that the interpolation makes the electrons about 8% too heavy.", "The remaining notes are on the crystal's structure and ground state.", "The magnetic order is undecided, since the lowest states are too close to rank with confidence. The spins lie 7.5 Å or more apart and hardly couple, so they would be paramagnetic at all but the lowest temperatures."], "on_the_method": {"known_error": "We have no test on magnets or on bands as narrow as its electrons' and holes', whose masses depend strongly on the functional, and whose real carriers often hop as small polarons."}}, "run_times": {"this_property": ["r²SCAN+rVV10 single point with band energies, 8 runs (20 atoms, 64 k-points, spin-polarised): from 1.7 min (bands at 32 k-points) to 11 min (bands at 320 k-points) on 16 vCPUs, summing to 38 min.", "BoltzTraP2, band interpolation and Boltzmann transport, 2 runs (20 atoms, 14 bands): 3 s (74 irreducible k-points) and 4 s (32 irreducible k-points) on 4 vCPUs (AMD EPYC).", "Together these used 10 vCPU-hours."]}}